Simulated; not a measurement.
{"title": "First ligand exchange, on β-Si₃N₄(0001) with 6.0 NH₂ and 6.0 NH per nm²: SiMe₂Cl₂ binds at N–H and loses Cl as HCl", "sort": "first ligand exchange", "process": "Steps of this sort occur in a precursor's half-cycle of atomic layer deposition. These molecules and this surface are one of many combinations that were calculated for comparison, and need not be a working process.", "equation": "N–H* + SiMe₂Cl₂ → N–SiMe₂Cl* + HCl", "notation": "A star marks what is bound to the surface. Me is methyl.", "surface": "β-Si₃N₄(0001) with 6.0 NH₂ and 6.0 NH per nm²", "molecules": ["SiMe₂Cl₂, dichlorodimethylsilane", "HCl, hydrogen chloride"], "series": [{"series": "on several surfaces: SiMe₂Cl₂ binds at X–H and loses Cl as HCl", "what_changes": "the surface", "here": "β-Si₃N₄(0001) with 6.0 NH₂ and 6.0 NH per nm²"}, {"series": "on β-Si₃N₄(0001) with 6.0 NH₂ and 6.0 NH per nm²: SiMe₂L₂ binds at N–H and loses L as HL", "what_changes": "the ligand L", "here": "Cl"}, {"series": "on β-Si₃N₄(0001) with 6.0 NH₂ and 6.0 NH per nm²: a precursor of Si binds at N–H and loses Cl as HCl", "what_changes": "the rest of the precursor", "here": "SiMe₂Cl₂"}], "method": {"slab": "The slab was cut from the bulk crystal, with five atomic planes. Its lowest layers are held at the bulk's places, and their cut bonds are capped with H. Its top was annealed with the learned potential PET-MAD-S 1.6, and r²SCAN+rVV10 then chose among several forms. The cell has r²SCAN+rVV10's own lattice constants. The crystal's own narrow channels run straight through the slab, to its held back. For this record DFT relaxed all but the 60 held atoms of the slab's 159 (Si₄₅N₆₉H₄₅), in a periodic cell of 13.16 by 13.16 Å at 120° (1.50 nm²) that is 27.5 Å high. Any DFT that went into making the slab beforehand, as for its lattice constants, was done in our DFT code, another plane-wave PAW code.", "dft": "Plane-wave PAW DFT in VASP 6.6.1, with a cutoff of 500 eV, the Γ point alone, Gaussian smearing of 0.01 eV and a dipole correction. Each gas is one molecule in a box, at the same cutoff. The PAW datasets are VASP's C_GW_new, Cl_h, H_GW, N_GW_new and Si, whose projectors are applied in real space on slabs. Structures were converged on r²SCAN+rVV10's own forces, to 0.03 eV/Å unless a doubt says otherwise, by our optimiser, in which a learned potential only chooses the next point. Each energy is then a single point from a fresh start, with its total moment held at a whole number. Where a closed shell on a slab had orbitals that polarise easily, or a narrow gap, a start with opposed moments was tried too, and a triplet if that won, if the gap was narrow or, in r²SCAN+rVV10, if one atom had filled and empty levels close together. A molecule with a small gap was tried at other total moments. Other methods began from r²SCAN+rVV10's moments, and on a slab kept an open shell's total. The lowest state is given, and that search can miss a lower one. The values in HSE06-D3(BJ), rev-vdW-DF2 and RPBE are such single points on r²SCAN+rVV10's structures, and not those methods' own minima or saddles. RPBE has no dispersion term, so can put a state that dispersion binds, as it does a large adsorbed molecule, far too high. Short launches in RPBE start each run, seed its spins, and print the charges of r²SCAN+rVV10's orbitals, which they then hold still. Their energies and forces, of which VASP can warn, aren't used.", "search": "Paths were searched with the potential PET-MAD (PET-MAD-S 1.6, learned from r²SCAN without spin), with D3(BJ) added. From 16 choices of reacting atoms it relaxed 267 poses with the bonds half made, tried to climb from 41 of them to saddles, and drove the bonds from 20 other starts, and found 37 paths, repeats included. The choices were of these sorts: at an NH₂ bonded to one Si, with that group's own hydrogen; at an NH₂ bonded to one Si, with the proton brought to an NH bonded to two Si; at an NH₂ bonded to one Si, with the proton brought to an NH₂ bonded to one Si; at an NH bonded to two Si, with that group's own hydrogen; at an NH bonded to two Si, with the proton brought to an NH₂ bonded to one Si; at an NH bonded to two Si, with the proton brought to an NH bonded to two Si. A second learned potential made 183 further searches for saddles and relaxed 200 poses of the adsorbed gas. 7 of the lowest paths were then tried in DFT. The record gives one that runs downhill from the gas if there is one, and otherwise the lowest, preferring those without side reactions. Each saddle has a negative curvature in DFT, and was followed down on both sides. A lower path, or another reaction altogether, may exist. Any barrier between the gas and the path's start wasn't searched for in DFT.", "clusters": "A value “on a cluster” is the slab's in HSE06-D3(BJ), plus the named method's less HSE06-D3(BJ)'s on C2H16Cl2N2Si3, which is cut from each structure around the reacting atoms, with H on its 6 cut bonds. A gas is its own cluster. Those runs are PySCF's, all-electron and scalar-relativistic (X2C), with density fitting and no counterpoise correction. The functionals are in x2c-TZVPPall with added diffuse functions, and the VV10 and rVV10 terms are evaluated on densities that were converged without them. CCSD(T) is on restricted Hartree–Fock orbitals in x2c-TZVPPall, with a frozen core, and without the empty natural orbitals that MP2 and HSE06 hardly fill. MP2 adds those orbitals and the step to x2c-QZVPPall with diffuse functions, without extrapolating. Whatever the cluster leaves out, such as most of a molecule's binding by dispersion, stays the hybrid's. As a test of the cut, the change from r²SCAN+rVV10 to HSE06-D3(BJ) in the barrier differs by 0.04 eV between cluster and slab, or 6% of that value. In six other cases, ωB97M-V's values on a cluster lay a mean 0.07 eV (6%) from its values on the whole slab in our DFT code, mostly binding more, and 0.19 eV (25%) for one adsorption.", "zero_point_terms": "They are harmonic, from the vibrations of 15 atoms at and around the reacting bonds, with all the others held. Each is for r²SCAN+rVV10's own states, and needn't suit a method whose value is between others. DFT's are from central differences of 0.03 Å, which soften the turning of an X–H, so that a free H₂'s or HF's reads up to about 200i cm⁻¹. "}, "known_errors": ["This sort of step missed our check against measurements. Against 4 measured apparent activation energies, of silanes with silica's OH and of water with Al–CH₃, with zero-point terms added, r²SCAN+rVV10 was off by 0.27 eV on average (31% of their mean size), and too low in 2. On the same structures the error was 0.26 eV (30%) in HSE06-D3(BJ), 0.28 eV (33%) in rev-vdW-DF2, 0.48 eV (56%) in RPBE. Of 5 differences over 0.3 eV between those cases, r²SCAN+rVV10 had the right sign in 3, and was off by 0.45 eV (55%) on average. One reference was measured in supercritical CO₂, and one is our slope through two measured rates. No barrier of a metal precursor, or on a nitride, was checked. As a rough test of energies, one molecule's ligand exchanges in r²SCAN+rVV10 released this share of a whole cycle's measured heat, which includes the film's condensation: 72% for Al₂O₃. These checks, and any counts of repeated searches, are from calculations in our DFT code, another code. On our DFT code's structures for 81 cases, VASP's barriers and energies differed from that code's by a mean 0.016 eV in r²SCAN+rVV10 (1.4% of their mean size), by 0.009 eV or less in HSE06-D3(BJ) and RPBE (under 1%), and by 0.031 eV in rev-vdW-DF2 (3%). In the 38 quickest of 64 cases that were repeated whole, r²SCAN+rVV10's values differed by a median 0.013 eV (1%). But three of those searches ended with another path or site, and had values up to fourfold, or 1.5 eV, apart.", "In 97 random steps of this kind, searched with one potential, a second search with twice the tries found a path more than 0.1 eV lower, or one with no barrier, in 16, where barriers averaged 0.9 eV. Three slower ones hadn't ended, and neither search can find a mechanism that wasn't among its routes.", "In our DFT code, a finer k-mesh moved barriers and reaction energies by under 0.01 eV on average (under 1%), and by 0.17 eV at most.", "Energies are electronic ones, extrapolated to no smearing, with no zero-point, thermal or entropy terms and no spin–orbit coupling. They hold for this slab and coverage, and the slab's size wasn't varied for this case."], "doubts": ["Some of these results are doubtful; see the notes after them."], "reacting_bonds": {"site_and_mechanism": "at an NH₂ bonded to one Si, with that group's own hydrogen", "bonds_to_form": ["Si160–N134"], "bonds_to_break": ["N134–H137", "Si160–Cl169"], "pairs_that_the_search_drew_together": ["H137–Cl169"]}, "outcome": "Two saddles were found on the path. The path's largest rise is from the path's end to the products apart.", "values": [{"quantity": "barrier", "definition": "The energy of saddle 1 less that of the adsorbed complex. It's the path's largest rise from a minimum to a later saddle. The path itself starts 0.10 eV above the latter, and no barrier between those two was calculated.", "eV": {"r²SCAN+rVV10": 0.68, "CCSD(T) on a cluster": 0.7, "HSE06-D3(BJ)": 0.67, "rev-vdW-DF2": 0.69, "RPBE": 1.25, "ωB97M-V on a cluster": 0.68}, "agreement": "The slab's 3 methods with dispersion span 0.02 eV, or 3% of r²SCAN+rVV10's value.", "zero_point_term_to_add_eV": {"r²SCAN+rVV10": 0.03}}, {"quantity": "saddle's energy from the gas", "definition": "The energy of saddle 1 less that of the reactants apart. It's negative where the saddle lies below the gas's level.", "eV": {"r²SCAN+rVV10": 0.23, "CCSD(T) on a cluster": 0.2, "HSE06-D3(BJ)": 0.14, "rev-vdW-DF2": 0.27, "RPBE": 1.43, "ωB97M-V on a cluster": 0.17}, "agreement": "The slab's 3 methods with dispersion agree on the sign, and span 0.13 eV, or 57% of r²SCAN+rVV10's value. RPBE, without dispersion, has the same sign as r²SCAN+rVV10.", "zero_point_term_to_add_eV": {"r²SCAN+rVV10": 0.07}}, {"quantity": "reverse barrier, with further reactions", "definition": "The energy of saddle 1 less that of the path's end. It's the largest such rise on the way back from the path's end. It isn't that of the equation as written, since other bonds have changed too (in the path's end, H137–N153 formed).", "eV": {"r²SCAN+rVV10": 1.24, "CCSD(T) on a cluster": 1.27, "HSE06-D3(BJ)": 1.35, "rev-vdW-DF2": 1.21, "RPBE": 1.22, "ωB97M-V on a cluster": 1.26}, "agreement": "The slab's 3 methods with dispersion span 0.14 eV, or 11% of r²SCAN+rVV10's value.", "zero_point_term_to_add_eV": {"r²SCAN+rVV10": 0.04}}, {"quantity": "largest rise, with further reactions", "definition": "Each method's own largest rise from one state to a later one, between the reactants and the products, among the states that it calculated. In r²SCAN+rVV10 it's from the path's end to the products apart. It isn't that of the equation as written, since other bonds have changed too (in the path's end, H137–N153 formed).", "eV": {"CCSD(T) on a cluster": 0.93, "HSE06-D3(BJ)": 1.12, "rev-vdW-DF2": 1.01, "RPBE": 1.43, "ωB97M-V on a cluster": 0.99}, "zero_point_term_to_add_eV": {"r²SCAN+rVV10": -0.15}}, {"quantity": "adsorption energy", "definition": "The energy of the adsorbed complex less that of the reactants apart. It's negative where the gas binds, before it reacts. Places near the reacting sites were searched, and DFT also began from the lowest pose of a separate search over the whole face.", "eV": {"r²SCAN+rVV10": -0.46, "CCSD(T) on a cluster": -0.5, "HSE06-D3(BJ)": -0.53, "rev-vdW-DF2": -0.42, "RPBE": 0.18, "ωB97M-V on a cluster": -0.5}, "agreement": "The slab's 3 methods with dispersion agree on the sign, and span 0.11 eV, or 24% of r²SCAN+rVV10's value. RPBE, without dispersion, has the opposite sign to r²SCAN+rVV10.", "zero_point_term_to_add_eV": {"r²SCAN+rVV10": 0.03}}, {"quantity": "reaction energy", "definition": "The energy of the products apart less that of the reactants apart. It's negative where the step releases energy. The surface after was relaxed from this path's end, and may not be in its lowest form.", "eV": {"r²SCAN+rVV10": 0.06, "CCSD(T) on a cluster": -0.15, "HSE06-D3(BJ)": -0.09, "rev-vdW-DF2": 0.07, "RPBE": 0.72, "ωB97M-V on a cluster": -0.1}, "agreement": "The slab's 3 methods with dispersion disagree on the sign, and span 0.16 eV. RPBE, without dispersion, has the same sign as r²SCAN+rVV10. CCSD(T) on a cluster has the opposite sign to r²SCAN+rVV10. ωB97M-V on a cluster has the opposite sign to r²SCAN+rVV10.", "zero_point_term_to_add_eV": {"r²SCAN+rVV10": -0.12}}, {"quantity": "reaction energy before anything leaves, with further reactions", "definition": "The energy of the path's end less that of the reactants apart. At the path's end the acid is a salt, with its proton on N153, 1.9 Å from the halide. It isn't that of the equation as written, since other bonds have changed too (in the path's end, H137–N153 formed).", "eV": {"r²SCAN+rVV10": -1.02, "CCSD(T) on a cluster": -1.07, "HSE06-D3(BJ)": -1.21, "rev-vdW-DF2": -0.94, "RPBE": 0.2, "ωB97M-V on a cluster": -1.09}, "agreement": "The slab's 3 methods with dispersion agree on the sign, and span 0.27 eV, or 26% of r²SCAN+rVV10's value. RPBE, without dispersion, has the opposite sign to r²SCAN+rVV10.", "zero_point_term_to_add_eV": {"r²SCAN+rVV10": 0.03}}, {"quantity": "desorption energy of what leaves, with further reactions", "definition": "The energy of the products apart less that of the path's end. It includes the surface's relaxation afterwards, and no barrier to it was searched for. At the path's end the acid is a salt, with its proton on N153, 1.9 Å from the halide. It isn't that of the equation as written, since other bonds have changed too (in the path's end, H137–N153 formed).", "eV": {"CCSD(T) on a cluster": 0.93, "HSE06-D3(BJ)": 1.12, "rev-vdW-DF2": 1.01, "RPBE": 0.51, "ωB97M-V on a cluster": 0.99}, "zero_point_term_to_add_eV": {"r²SCAN+rVV10": -0.15}}], "rate_constants": {"about": "log₁₀ of rates in s⁻¹ over one saddle at one site, by harmonic transition-state theory. Each takes its method's energies, and r²SCAN+rVV10's quantum vibrations of the atoms that the zero-point terms cover, with those under 50 cm⁻¹ raised to that. The spread is that of the methods with dispersion. It isn't the whole error, since tunnelling, other paths, anharmonic motion and the other atoms' entropy are left out. None is given where a barrier is too low for the theory, or from a molecule that the method binds by under 3kT. They haven't been checked against measurements, and aren't rates of growth or etching.", "tables": [{"of": "From the gas over saddle 1. It's for a free site and an ideal gas at 1 Torr, and holds while adsorbed molecules mostly desorb again. None is given where they would mostly fill the site.", "rates": [{"celsius": 100, "log10_per_second": {"r²SCAN+rVV10": -4.8, "CCSD(T) on a cluster": -4.4, "HSE06-D3(BJ)": -3.6, "rev-vdW-DF2": -5.4, "RPBE": -21.0, "ωB97M-V on a cluster": -4.1}, "spread_in_decades": 1.8}, {"celsius": 200, "log10_per_second": {"r²SCAN+rVV10": -3.9, "CCSD(T) on a cluster": -3.6, "HSE06-D3(BJ)": -3.0, "rev-vdW-DF2": -4.4, "RPBE": -16.7, "ωB97M-V on a cluster": -3.4}, "spread_in_decades": 1.4}, {"celsius": 300, "log10_per_second": {"r²SCAN+rVV10": -3.3, "CCSD(T) on a cluster": -3.0, "HSE06-D3(BJ)": -2.5, "rev-vdW-DF2": -3.7, "RPBE": -13.9, "ωB97M-V on a cluster": -2.8}, "spread_in_decades": 1.2}, {"celsius": 400, "log10_per_second": {"r²SCAN+rVV10": -2.9, "CCSD(T) on a cluster": -2.6, "HSE06-D3(BJ)": -2.2, "rev-vdW-DF2": -3.2, "RPBE": -11.9, "ωB97M-V on a cluster": -2.5}, "spread_in_decades": 1.0}]}, {"of": "From the adsorbed complex over saddle 1. The molecule can desorb instead, so this doesn't rank gases by how readily they react. Another stretch of the step rises by more than this barrier, so the whole step can be slower.", "rates": [{"celsius": 100, "log10_per_second": {"r²SCAN+rVV10": 2.1, "CCSD(T) on a cluster": 2.0, "HSE06-D3(BJ)": 2.3, "rev-vdW-DF2": 2.0, "RPBE": null, "ωB97M-V on a cluster": 2.2}, "spread_in_decades": 0.3}, {"celsius": 200, "log10_per_second": {"r²SCAN+rVV10": 4.1, "CCSD(T) on a cluster": 4.0, "HSE06-D3(BJ)": 4.2, "rev-vdW-DF2": 4.0, "RPBE": null, "ωB97M-V on a cluster": 4.2}, "spread_in_decades": 0.2}, {"celsius": 300, "log10_per_second": {"r²SCAN+rVV10": 5.4, "CCSD(T) on a cluster": 5.3, "HSE06-D3(BJ)": 5.5, "rev-vdW-DF2": 5.3, "RPBE": null, "ωB97M-V on a cluster": 5.5}, "spread_in_decades": 0.2}, {"celsius": 400, "log10_per_second": {"r²SCAN+rVV10": 6.3, "CCSD(T) on a cluster": 6.2, "HSE06-D3(BJ)": 6.4, "rev-vdW-DF2": 6.2, "RPBE": null, "ωB97M-V on a cluster": 6.4}, "spread_in_decades": 0.2}]}]}, "notes": ["Where two minima follow each other on the path, the saddle between them wasn't located. They can differ in conformation or in bonding.", "A separate search over sites and conformers found no product of this equation alone that lies more than 0.05 eV below this path's.", "HSE06-D3(BJ)'s exact exchange is on VASP's coarser grid (PRECFOCK = Fast). "], "states": {"about": "All of these are r²SCAN+rVV10's, unless a key names another method. An atom's number is its place in the cell, and a bonded neighbour is any atom within about 1.3 times the sum of the covalent radii, which at a saddle can be a mere contact. Energies count from the surface before the step, with any arriving gas far away. An imaginary wavenumber is from DFT's curvature along a direction that the optimiser's model gave, so its size is roughly a lower limit. Stiff vibrations are the harmonic ones above 1300 cm⁻¹, of the atoms around the reacting bonds alone. A slab's gap and edges are those of the whole thin slab at its k-points, surface states and underside included, so they aren't the material's own. Where a molecule has no bound empty level, its LUMO is a state of its box. The dipole is the whole cell's, and is positive where its positive end is on top. Bader's charges are from VASP's smooth valence density, in basins that critic2 found, and in tests lay up to 0.23 e from those of our DFT code (about 6% of Si's, and 10% of H's). ", "in_order": [{"state": "the surface before the step", "is": "a minimum", "lengths_Å": {"N134–H137": 1.01}, "stiff_vibrations_per_cm": [1526, 3502, 3602], "bonded_neighbours_Å": {"N134": "H140 1.01, H137 1.01, Si86 1.73", "H137": "N134 1.01"}, "bader_charges_e": {"N134": -1.65, "H137": 0.41}, "gap_eV": {"r²SCAN+rVV10": 3.7, "HSE06-D3(BJ)": 4.14}, "band_edges_from_the_vacuum_eV": {"r²SCAN+rVV10": {"highest_filled": -4.24, "lowest_empty": -0.54}, "HSE06-D3(BJ)": {"highest_filled": -4.87, "lowest_empty": -0.73}}, "dipole_e_Å": 0.75}, {"state": "the arriving gas", "is": "a molecule of SiC₂H₆Cl₂", "lengths_Å": {"Si160–Cl169": 2.06}, "bonded_neighbours_Å": {"Si160": "C161 1.85, C165 1.85, Cl170 2.06, Cl169 2.06", "Cl169": "Si160 2.06"}, "bader_charges_e": {"Si160": 2.84, "Cl169": -0.77}, "homo_lumo_gap_eV": {"r²SCAN+rVV10": 7.32, "HSE06-D3(BJ)": 7.61}}, {"state": "the adsorbed complex", "is": "a minimum off the path, the lowest that was found with the gas whole, which may lie at another site", "energy_eV": -0.46, "lengths_Å": {"Si160–Cl169": 2.06, "Cl170–H137": 2.65, "Cl170–H147": 2.73}, "bonded_neighbours_Å": {"H137": "N134 1.01", "H147": "N143 1.01", "Si160": "C161 1.84, C165 1.85, Cl169 2.06, Cl170 2.08", "Cl169": "Si160 2.06", "Cl170": "Si160 2.08"}, "bader_charges_e": {"H137": 0.43, "H147": 0.44, "Si160": 2.81, "Cl169": -0.77, "Cl170": -0.77, "sum over the atoms from the gas": -0.01}, "gap_eV": {"r²SCAN+rVV10": 3.69, "HSE06-D3(BJ)": 4.14}, "dipole_e_Å": 0.42}, {"state": "the path's start", "is": "a minimum", "energy_eV": -0.36, "lengths_Å": {"Si160–N134": 4.4, "N134–H137": 1.01, "Si160–Cl169": 2.06, "H137–Cl169": 3.43}}, {"state": "intermediate 1", "is": "a minimum", "energy_eV": -0.25, "lengths_Å": {"Si160–N134": 4.2, "N134–H137": 1.01, "Si160–Cl169": 2.06, "H137–Cl169": 4.02}}, {"state": "saddle 1", "is": "a saddle", "energy_eV": 0.23, "lengths_Å": {"Si160–N134": 2.09, "N134–H137": 1.02, "Si160–Cl169": 2.2, "H137–Cl169": 2.67}, "angles_deg": {"H137–N134–Si160": 99, "Cl169–Si160–N134": 81}, "bonded_neighbours_Å": {"N134": "H137 1.02, H140 1.03, Si86 1.82, Si160 2.09", "H137": "N134 1.02", "Si160": "C161 1.87, C165 1.89, N134 2.09, Cl170 2.17, Cl169 2.20", "Cl169": "Si160 2.20"}, "bader_charges_e": {"N134": -1.71, "H137": 0.45, "Si160": 2.8, "Cl169": -0.78}, "gap_eV": {"r²SCAN+rVV10": 3.95, "HSE06-D3(BJ)": 4.52}, "dipole_e_Å": 0.1}, {"state": "intermediate 2", "is": "a minimum", "energy_eV": -0.45, "lengths_Å": {"Si160–N134": 1.82, "N134–H137": 1.04, "Si160–Cl169": 3.18, "H137–Cl169": 2.34}}, {"state": "intermediate 3", "is": "a minimum", "energy_eV": -0.5, "lengths_Å": {"Si160–N134": 1.82, "N134–H137": 1.06, "Si160–Cl169": 3.35, "H137–Cl169": 2.05}, "bonded_neighbours_Å": {"N134": "H140 1.04, H137 1.06, Si160 1.82, Si86 1.85", "H137": "N134 1.06", "Si160": "N134 1.82, C165 1.84, C161 1.85, Cl170 2.07", "Cl169": "none"}, "bader_charges_e": {"N134": -1.85, "H137": 0.51, "Si160": 2.85, "Cl169": -0.77}, "gap_eV": {"r²SCAN+rVV10": 4.12, "HSE06-D3(BJ)": 4.64}, "dipole_e_Å": 0.29}, {"state": "saddle 2", "is": "a saddle", "energy_eV": 0.07, "lengths_Å": {"Si160–N134": 1.74, "N134–H137": 1.87, "Si160–Cl169": 3.36, "H137–Cl169": 1.34}, "angles_deg": {"H137–N134–Si160": 87, "Cl169–Si160–N134": 69}, "bonded_neighbours_Å": {"N134": "H140 1.03, Si160 1.74, Si86 1.78", "H137": "Cl169 1.34", "Si160": "N134 1.74, C165 1.86, C161 1.86, Cl170 2.10", "Cl169": "H137 1.34"}, "bader_charges_e": {"N134": -1.99, "H137": 0.36, "Si160": 2.86, "Cl169": -0.43}, "gap_eV": {"r²SCAN+rVV10": 3.9, "HSE06-D3(BJ)": 4.37}, "dipole_e_Å": 0.45}, {"state": "the path's end", "is": "a minimum", "energy_eV": -1.02, "lengths_Å": {"Si160–N134": 1.71, "N134–H137": 4.53, "Si160–Cl169": 4.65, "H137–Cl169": 1.88}, "bonded_neighbours_Å": {"N134": "H140 1.03, Si160 1.71, Si86 1.72", "H137": "N153 1.08", "Si160": "N134 1.71, C165 1.85, C161 1.86, Cl170 2.11", "Cl169": "none"}, "bader_charges_e": {"N134": -2.04, "H137": 0.53, "Si160": 2.88, "Cl169": -0.78}, "gap_eV": {"r²SCAN+rVV10": 4.34, "HSE06-D3(BJ)": 4.92}, "dipole_e_Å": -0.3, "other_bonds_since_the_reactants": "H137–N153 formed"}, {"state": "the surface after the step", "is": "a minimum", "lengths_Å": {"Si160–N134": 1.69}, "bonded_neighbours_Å": {"N134": "H140 1.03, Si160 1.69, Si86 1.73", "Si160": "N134 1.69, C165 1.86, C161 1.86, Cl170 2.11"}, "bader_charges_e": {"N134": -2.05, "Si160": 2.89}, "gap_eV": {"r²SCAN+rVV10": 3.85, "HSE06-D3(BJ)": 4.32}, "band_edges_from_the_vacuum_eV": {"r²SCAN+rVV10": {"highest_filled": -4.58, "lowest_empty": -0.73}, "HSE06-D3(BJ)": {"highest_filled": -5.2, "lowest_empty": -0.88}}, "dipole_e_Å": 0.48}, {"state": "the leaving gas", "is": "a molecule of HCl", "lengths_Å": {"H137–Cl169": 1.28}, "stiff_vibrations_per_cm": [2973], "bonded_neighbours_Å": {"H137": "Cl169 1.28", "Cl169": "H137 1.28"}, "bader_charges_e": {"H137": 0.29, "Cl169": -0.29}, "homo_lumo_gap_eV": {"r²SCAN+rVV10": 7.8, "HSE06-D3(BJ)": 8.31}}]}, "structures": {"about": "Positions in Å of the reacting groups and the atoms that hold them, with the vacuum along +z. The slab is periodic in its plane, so two bonded atoms may be printed a cell apart. The minima and saddles are r²SCAN+rVV10's.", "the path's start": "Si86 1.54 9.81 13.02; N134 2.11 8.97 14.42; H137 2.15 9.51 15.27; H140 1.83 8.02 14.58; N153 6.72 8.89 14.43; Si160 -0.10 7.64 17.99; C161 -0.23 9.36 17.33; H162 -0.05 9.38 16.25; H163 -1.22 9.78 17.51; H164 0.51 10.00 17.81; C165 -0.20 7.53 19.83; H166 0.60 8.11 20.30; H167 -0.11 6.49 20.16; H168 -1.16 7.92 20.19; Cl169 1.70 6.84 17.39; Cl170 -1.60 6.47 17.20", "saddle 1": "Si86 1.53 9.85 13.02; N134 2.01 8.86 14.48; H137 3.01 8.68 14.36; H140 1.62 7.93 14.27; N153 6.75 8.98 14.46; Si160 1.95 9.02 16.57; C161 3.40 10.19 16.68; H162 3.03 11.20 16.91; H163 4.03 9.87 17.52; H164 4.02 10.24 15.79; C165 1.48 8.71 18.37; H166 2.33 8.27 18.91; H167 0.64 8.02 18.45; H168 1.19 9.65 18.85; Cl169 2.75 6.98 16.41; Cl170 0.07 10.07 16.27", "saddle 2": "Si86 1.51 9.83 13.05; N134 1.83 8.91 14.54; H137 3.43 8.21 15.22; H140 1.57 7.94 14.30; N153 6.78 8.95 14.42; Si160 1.42 9.31 16.18; C161 2.60 10.54 16.90; H162 2.37 11.53 16.50; H163 2.47 10.59 17.99; H164 3.65 10.30 16.70; C165 1.13 7.73 17.12; H166 1.95 7.01 17.00; H167 0.20 7.27 16.76; H168 1.01 7.94 18.18; Cl169 4.37 7.71 16.03; Cl170 -0.41 10.30 16.48", "the path's end": "Si86 1.52 9.81 13.03; N134 2.03 8.88 14.39; H137 6.49 8.32 15.00; H140 1.90 7.89 14.13; N153 6.77 9.19 14.43; Si160 2.02 9.03 16.09; C161 3.20 10.29 16.78; H162 2.86 11.30 16.58; H163 3.25 10.17 17.87; H164 4.21 10.14 16.39; C165 2.29 7.35 16.82; H166 3.31 7.01 16.57; H167 1.56 6.64 16.42; H168 2.20 7.37 17.91; Cl169 6.15 6.91 16.20; Cl170 0.14 9.73 16.73"}, "notes_on_the_results": {"doubts": ["By the path's end, H137–N153 formed too. The equation doesn't show that, and the energies include it."]}, "run_times": ["search for the step's paths with the learned potential PET-MAD and D3(BJ) (170 atoms): 27,115 s on 16 vCPUs (AMD EPYC).", "first guesses at the step's saddles with the learned potential PET-MAD and D3(BJ) (170 atoms): 966 s on 16 vCPUs (AMD EPYC).", "searches for saddles and their ends with a learned potential, and not DFT, 3 runs (170 atoms): 32 to 735 s each on one shared H100.", "relaxations with a learned potential, and not DFT, 2 runs (168 to 170 atoms): 29 to 44 s each on one shared H100.", "checks of the proposed structures with the learned potential PET-MAD and D3(BJ), 2 runs (170 atoms): 56 to 3,450 s each on 8 vCPUs (AMD EPYC, Intel Xeon).", "search for the lowest product with the learned potential PET-MAD and D3(BJ) (170 atoms): 531 s on 16 vCPUs (AMD EPYC).", "single points of a molecule or a capped cluster in HSE06-D3(BJ), ωB97M-V, r²SCAN+rVV10, in a triple-zeta basis, in PySCF, 9 runs (2 to 25 atoms): 9 to 261 s each on 8 vCPUs (AMD EPYC).", "CCSD(T) of a molecule or a capped cluster in a triple-zeta basis, with MP2 in a quadruple-zeta one, in PySCF, 3 runs (2 to 14 atoms): 8 to 78 s each on 8 vCPUs (AMD EPYC).", "CCSD(T) of a molecule or a capped cluster in a triple-zeta basis, with MP2 in a quadruple-zeta one, in PySCF, 6 runs (23 to 25 atoms): 391 to 1,240 s each on 16 vCPUs (AMD EPYC)."]}